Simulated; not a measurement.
{"formula": "CoNiPd4", "space_group": "Cmmm", "property": "magnetic ground state among collinear orders", "method": {"name": "r²SCAN", "program": "dft", "known_error": "On metals of V to Ni other than oxides and halides in our tests, it told rightly whether a magnet has a net moment or is an antiferromagnet in 82 of 96, made strong magnets' net moments 14% too large on average, and gave moments to 13 of 22 that have no magnetic order. Its competing phases and elements may have used any of our builds. Put on one zero, their energies agreed within 0.13 meV per atom in nine of ten, but about one magnetic run in fifty ended in another state."}, "notes": ["The moments are spins alone, and a site's is that within a sphere whose radius is about 0.4 of its atom's shortest bond.", "A label such as Pd1 counts that element's sites, in the structure's order.", "Moments that are too large can reverse the polarisation's sign, as they do in iron.", "r²SCAN puts the magnetic metals Cr, Fe and Co too low in energy beside many of their compounds, so one that has been made can seem unstable, most of all where that element is among its competing phases.", "In our tests r²SCAN made most magnetic metals' net moments too large, a few by over half. A weak moment can be several times too large, and even a large one may not be real."], "caution": "Some of these results are doubtful; see the notes after them.", "structure": {"cell": {"a": 3.845, "b": 11.148, "c": 3.853}, "sites": [["Co", "2a", 0, 0, 0], ["Ni", "2c", 0.5, 0, 0.5], ["Pd", "4i", 0, 0.3433, 0], ["Pd", "4j", 0, 0.1581, 0.5]], "relaxed_in": "r²SCAN", "starting_structure": "a guess, made by putting other elements into another crystal's structure, and relaxing or resizing it with learned potentials"}, "values": {"magnetic_order": "ferromagnetic", "kind_of_order_is_decided_in_this_method": true, "net_moment_μB_per_formula_unit": 4.25, "magnetisation_T": 0.6, "site_moments_μB": {"Co": 2.26, "Ni": 1.06, "Pd1": 0.28, "Pd2": 0.29}, "spin_polarisation_at_fermi_level_percent": -63, "list_of_orders": [{"order": "parallel spins", "energy_meV_per_magnetic_atom": 0}, {"order": "spins opposed in none of the Co–Ni pairs at 2.72 Å, none of the Co–Co pairs at 3.84 Å and half at 5.91 Å", "energy_meV_per_magnetic_atom": 14.3}, {"order": "spins opposed in none of the Co–Ni pairs at 2.72 Å, none of the Co–Co pairs at 3.84 Å and all at 5.91 Å", "energy_meV_per_magnetic_atom": 25}, {"order": "spins opposed in all of the Co–Ni pairs at 2.72 Å, none of the Co–Co pairs at 3.84 Å and all at 5.91 Å", "energy_meV_per_magnetic_atom": 97}, {"order": "Co opposed to Ni (spins opposed in all of the Co–Ni pairs at 2.72 Å, none of the Co–Co pairs at 3.84 Å and none at 5.91 Å)", "energy_meV_per_magnetic_atom": 110}]}, "ground_state": {"method": "r²SCAN", "program": "dft", "energy_above_hull_meV_per_atom": 3}, "notes_on_the_results": {"notes": ["By their coarse meshes of k-points, the list's energies can be several meV off.", "The polarisation is averaged over about 0.1 eV, and is negative since it favours the minority spin.", "This is the lowest state found from 11 collinear starts. The list's distances and energies, per Co or Ni atom, are from rougher runs with fewer k-points, on the structure relaxed from parallel spins. With the two compared states relaxed and with the full k-points, the best other state of short period (spins opposed in none of the Co–Ni pairs at 2.72 Å, none of Co–Co at 3.84 Å and all at 5.91 Å) lies 25 meV per Co or Ni atom higher. An order that turns over less often, as with two layers up and two down, or unevenly, as with one spin in four, lies closer to parallel spins, at +15.8 meV per Co or Ni atom with the full k-points, but isn't counted as the best other state. The list leaves out further states, from +86 up."]}}